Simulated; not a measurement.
{"formula": "Cs3BP2", "space_group": "C2/c", "property": "relaxed structure and formation energy", "method": {"name": "r²SCAN+rVV10", "program": "dft", "known_error": "On compounds with a large volume per atom in our tests, it missed measured formation enthalpies by 0.06 eV per atom and volumes by 1.7% on average. Its competing phases and elements may have used one too. Put on one zero, their energies agreed within 0.13 meV per atom in nine of ten, but about one magnetic run in fifty ended in another state."}, "notes": ["A learned potential took the relaxation's first steps, and DFT finished it. No distortion of lower symmetry was looked for, except any that an order of spins or orbitals brings, so the crystal may be unstable against one.", "The hull is built from a list of measured and predicted phases of these elements, in the same method. Most of those were relaxed by a learned potential and then loosely by DFT, which in a few left the potential's cell as it was.", "A label such as Cs1 counts that element's sites, in the structure's order.", "Our list of phases has no other structure of this formula, so none was compared.", "The gap in r²SCAN+rVV10 is typically 20 to 30% too narrow, by our tests."], "values": {"formation_energy_eV_per_atom": -0.593, "energy_above_hull_meV_per_atom": 0, "cohesive_energy_eV_per_atom": 3.21, "band_gap_eV": 2.06, "gap_is_direct": false, "least_direct_gap_eV": 2.11, "density_g_per_cm3": 3.62, "volume_Å3_per_atom": 36.02, "magnetic_order": "none", "dimensions_of_bonding": 3, "is_polar": false, "nearest_neighbours_Å": {"B–P": 1.77, "Cs–B": 3.36}, "neighbours": {"Cs1": "1 B at 3.56 Å, 6 P (2 at 3.71, 2 at 3.72 and 2 at 3.99 Å) and 6 Cs (2 at 3.77, 2 at 4.38 and 2 at 4.49 Å)", "Cs2": "2 B at 3.36 and 3.54 Å, 6 P at 3.55 to 4.13 Å and 5 Cs at 3.77 to 4.49 Å", "B": "2 P at 1.77 Å (179° apart) and 5 Cs (2 at 3.36, 2 at 3.54 and 1 at 3.56 Å)", "P": "1 B at 1.77 Å and 8 Cs at 3.55 to 3.99 Å"}, "lowest_mixture_of_other_formulas": [{"formula": "Cs3P2", "space_group": "C2/c", "share_of_atoms": 0.694, "formation_energy_eV_per_atom": -0.523, "structure_is_by_analogy": true}, {"formula": "B6P", "space_group": "R-3m", "share_of_atoms": 0.194, "formation_energy_eV_per_atom": -0.326, "structure_is_from": "the Materials Project"}, {"formula": "Cs3P", "space_group": "P6_3cm", "share_of_atoms": 0.111, "formation_energy_eV_per_atom": -0.35, "structure_is_by_analogy": true}], "energy_above_that_mixture_meV_per_atom": -128}, "measured": ["Measured at an unlisted temperature: a = 9.834 Å, b = 9.674 Å, c = 9.859 Å and β = 109.77° (Zeitschrift für Kristallographie, 1990; COD 8103455). The relaxed volume is 2.1% smaller. In the measured cell, the relaxed fractional coordinates put every atom within 0.03 Å of its measured place.", "Measured on Cs3BP2 (phase not stated): density 3.548 g/cm³ (single crystal, calculated from X-ray cell).", "Measured on Cs3BP2 (monoclinic): density 3.548 g/cm³ (single crystal, X-ray density).", "Measured: volume 36.78 Å³/atom (diffraction)."], "structure": {"cell": {"a": 9.76, "b": 9.581, "c": 9.824, "beta": 109.77}, "sites": [["Cs", "4e", 0, 0.1593, 0.25], ["Cs", "8f", 0.2032, 0.4495, 0.9823], ["B", "4e", 0, 0.788, 0.25], ["P", "8f", 0.1188, 0.2142, 0.6481]], "relaxed_in": "r²SCAN+rVV10", "before_relaxation": {"source": "a measured one from the Crystallography Open Database", "space_group": "C2/c", "cell": {"a": 9.834, "b": 9.674, "c": 9.859, "beta": 109.77}, "sites": [["Cs", "4e", 0, 0.16, 0.25], ["Cs", "8f", 0.2053, 0.4499, 0.9807], ["B", "4e", 0, 0.7872, 0.25], ["P", "8f", 0.1178, 0.2156, 0.6482]]}}, "notes_on_the_results": {"notes": ["The formation energy is relative to bcc Cs, α-rhombohedral B and black P (measured enthalpies start from red P or else from white P, which lies higher).", "The relaxed crystal is itself among the listed phases, one from the Materials Project, and the Materials Project or the COD lists a sample in its space group.", "No moments survive from a start with parallel spins.", "The band gap is indirect, from a point near k = (0.49, 0.05, −0.57) to a point near k = (0.65, 0, −0.37). At their nearest, the two edges' k-points lie 0.20 Å⁻¹ apart. The least direct gap lies at a point near k = (0.61, 0.09, −0.38). Here k is in the reciprocal axes of the conventional cell."]}, "run_times": {"relaxation_and_ground_state": ["r²SCAN+rVV10 single point (12 atoms, 24 k-points, spin-polarised): 10 s on 4 vCPUs (AMD EPYC).", "r²SCAN+rVV10 relaxation, 2 runs (12 atoms): 8 s (24 k-points, 6 steps) and 8 s (96 k-points, 2 steps) on 16 vCPUs (AMD EPYC).", "r²SCAN+rVV10 single point with band energies, 3 runs (12 atoms, 24 k-points): from 6 s (bands at 40 k-points) to 8 s (bands at 45 k-points) on 16 vCPUs (AMD EPYC), summing to 22 s.", "Together these used 11 vCPU-minutes."]}}